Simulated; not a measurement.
{"formula": "La4As2P", "space_group": "Cmcm", "property": "orbital make-up of the electronic states", "method": {"name": "r²SCAN+rVV10, with Löwdin's projections of the states", "program": "our DFT code", "known_error": "In our tests on 61 crystals, our DFT code and VASP agreed within 0.05 eV on a centre and 1 point on a share nine times in ten, but another choice of orbitals often changes a share by 10 to 60% of itself, and typically moves a centre by 0.1 eV, or by 0.3 for an early metal's d and 0.7 for a metal's p."}, "notes": ["Our DFT code projects the states on free atoms' orbitals, made orthogonal by Löwdin's method, and our own script averages over energy, so counts and shares are approximate.", "A shell's centre is the mean energy of the middle 80% of its filled states, over all its element's atoms, and its marks are the means around their 10% and 90% points. Its count includes its share of the bonds, so a formally empty shell has one too.", "Energies are from the Fermi level, and states are counted down to −12 eV, or −17 for La 5d, As 4s, As 4p and P 3p. A shell may have gaps between its marks, so its centre is a mean and needn't be a level. Weight in a distant band can pull a mark far out, and the centre too.", "Densities of states are of both spins, and are converged to about 5%, except beside narrow peaks and in dips. Those at the Fermi level are averaged over about 0.1 eV, so beside a steep edge they take in its tail.", "The rest of the states lies in shells that aren't named, such as most elements' outer s, or in no orbital, as between the atoms. Most metals' empty p shells aren't projected on, so their neighbours' counts and shares take in part of that weight.", "The d shell of La is wide enough to take in part of the neighbours' states, so its weight in the filled states and at the Fermi level can be too high.", "The f shell of La is empty in the free atom, so its count is mixed in from other states, and its weight in the filled states and at the Fermi level depends much on the projection."], "caution": "The crystal's structure or ground state is in some doubt; see the notes after the results.", "structure": {"cell": {"a": 4.237, "b": 14.143, "c": 13.974}, "sites": [["La", "4a", 0, 0, 0], ["La", "4c", 0, 0.4562, 0.25], ["La", "8f", 0, 0.2774, 0.6292], ["As", "8f", 0, 0.36, 0.0623], ["P", "4c", 0, 0.1022, 0.25]], "relaxed_in": "r²SCAN+rVV10", "starting_structure": "a calculated one from the Alexandria database"}, "values": {"filled_shells": {"La 5d": {"electrons_per_atom": 2.1, "centre_eV": null, "lower_mark_eV": null, "upper_mark_eV": -0.3}, "La 4f": {"electrons_per_atom": 0.1, "centre_eV": -2.02, "lower_mark_eV": -5.0, "upper_mark_eV": -0.3}, "As 4s": {"electrons_per_atom": 1.4, "centre_eV": -10.47, "lower_mark_eV": -10.7, "upper_mark_eV": -10.1}, "As 4p": {"electrons_per_atom": 3.6, "centre_eV": -2.6, "lower_mark_eV": -3.5, "upper_mark_eV": -1.9}, "P 3p": {"electrons_per_atom": 3.9, "centre_eV": -2.69, "lower_mark_eV": -3.5, "upper_mark_eV": -2.0}}, "states_at_the_fermi_level_per_eV_per_atom": 0.51, "mean_states_per_eV_per_atom_in_ranges_from_the_fermi_level": {"−1.5 to 0 eV": 0.29, "−0.3 to 0 eV": 0.47, "0 to 0.3 eV": 0.66, "0 to 1.5 eV": 0.97}, "shares_at_the_fermi_level_percent": {"La 5d": 81, "La 4f": 8, "As 4p": 3, "P 3p": 2, "the rest": 6}, "states_at_the_fermi_level_per_eV_per_atom_of_its_element": {"La 5d": 0.73, "La 4f": 0.072, "As 4s": 0.003, "As 4p": 0.058, "P 3p": 0.057}}, "ground_state": {"method": "r²SCAN+rVV10", "program": "our DFT code", "energy_above_hull_meV_per_atom": 89, "magnetic_order": "antiferromagnetic"}, "notes_on_the_results": {"notes": ["Part of La 5d lies far down, among the s bands, which pull its lower mark down to −7.0 eV, and can pull its centre too, which comes out at −2.22 eV, so neither is given as a value.", "Within 1.5 eV of the Fermi level the density of states, per eV and atom and averaged over about 0.1 eV, is highest (1.80) at the upper end of that range. Unaveraged, it is under 0.002, as in a gap or a very light band, from about −1.33 to −1.08 eV.", "The remaining notes are on the crystal's structure and ground state.", "Only some starts reach its moments, and DFT often gives such a metal moments that the real one lacks, so this one's may not be real."]}, "run_times": {"this_property": ["Our DFT code, r²SCAN+rVV10 single point with density of states, 2 runs (14 atoms, 243 k-points, 1,280-point k-mesh for the density of states, spin-polarised): 7.4 to 8.8 min each on 16 vCPUs."]}}